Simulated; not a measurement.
{"formula": "SrCdGeSe4", "space_group": "Ama2", "property": "refractive index and optical absorption", "method": {"name": "r²SCAN+rVV10 by independent particles, moved to HSE06's gap, without excitons, local fields, phonons or spin–orbit coupling", "program": "dft", "known_error": "In our tests on 54 crystals with direct gaps over 1.2 eV, it missed the refractive index measured below the gap by 3% on average, while Abbe numbers were about a quarter too high, and absorption near the edge was often only half the measured."}, "notes": ["The onsets share the error of HSE06's gap. In our tests on 150 semiconductors to which it gave 1 to 4 eV, HSE06 missed the measured gap by 0.3 eV on average, and was up to about 1 eV too narrow in ionic ones.", "Coordinates of k are in the reciprocal axes of the conventional cell.", "The remaining notes are on the crystal's structure and ground state.", "The gap in r²SCAN+rVV10 is typically 20 to 30% too narrow, by our tests."], "structure": {"cell": {"a": 10.827, "b": 10.683, "c": 6.689}, "sites": [["Sr", "4a", 0, 0, 0], ["Cd", "4b", 0.25, 0.1656, 0.4368], ["Ge", "4b", 0.25, 0.2806, 0.9873], ["Se", "4b", 0.25, 0.0896, 0.8028], ["Se", "4b", 0.25, 0.4365, 0.7436], ["Se", "8c", 0.0754, 0.2698, 0.201]], "relaxed_in": "r²SCAN+rVV10", "starting_structure": "a guess, made by putting other elements into another crystal's structure, and relaxing or resizing it with learned potentials"}, "values": {"refractive_index_at_long_wavelengths": 2.47, "electronic_permittivity": 6.1, "refractive_index_at_589_nm": 2.65, "refractive_index_at_589_nm_by_polarisation": {"along a": 2.54, "along b": 2.6, "along c": 2.79}, "birefringence_at_long_wavelengths": 0.196, "birefringence_at_589_nm": 0.25, "abbe_number": null, "onset_of_direct_absorption_at_1_per_μm_eV": 3.04, "onset_above_band_gap_eV": 0.7, "onset_of_direct_absorption_at_10_per_μm_eV": 3.38, "direct_absorption_at_589_nm_per_μm": 0, "efficiency_of_an_ideal_solar_cell_0.5_μm_thick_by_direct_absorption_percent": 4.7}, "ground_state": {"method": "r²SCAN+rVV10", "program": "dft", "energy_above_hull_meV_per_atom": 0, "magnetic_order": "none"}, "notes_on_the_results": {"notes": ["Every transition is moved up by 0.55 eV, which makes the least direct gap 2.34 eV, as in HSE06. That is also its band gap.", "The transition across r²SCAN+rVV10's least direct gap, at the zone-boundary point k = (0, 1, 0), is forbidden or nearly so: its Kane energy 2|p|²/m is under 0.01 eV. The first transition at that point whose mean Kane energy is 1 eV or more lies 2.35 eV higher.", "Direct absorption that is under 1 per μm, but can still matter in a thick piece, begins at the least direct gap of 2.34 eV.", "Some polarisation reaches 1 per μm at 2.98 eV, and at 3.15 eV all of them do, a spread of 0.17 eV. By axis, it is first reached at 3.05 eV along a, 3.15 eV along b and 2.98 eV along c.", "Up to 9 eV, the mean ε₂, smoothed by 0.1 eV, has peaks of 7.3 at 4.6 eV and 10 at 6.1 eV.", "The mean index rises by 0.1652 from 656 to 486 nm, for an Abbe number of 10.0, which doesn't count, since the crystal absorbs at or near those wavelengths.", "Sunlight (AM1.5G) offers 8.3 mA/cm² above the band gap of 2.34 eV, of which a film 500 nm thick on a mirror, with no reflection at its front, absorbs 2.5. With only the radiative loss of a perfect absorber with that gap, a film's efficiency would be 4.7%."]}, "run_times": {"this_property": ["HSE06 single point with band energies (14 atoms, 32 k-points, bands at 1 k-point): 59 s on 16 vCPUs (Intel Xeon).", "r²SCAN+rVV10 single point with independent-particle optics (14 atoms, 48 k-points, 24-point k-mesh for the optics, 188 bands, k·p interpolation between the k-points): 1.7 min on 4 vCPUs (Intel Xeon).", "r²SCAN+rVV10 single point with independent-particle optics (14 atoms, 48 k-points, 1 k-point for the optics, 36 empty bands): 94 s on 4 vCPUs (Intel Xeon).", "Together these used 29 vCPU-minutes."]}}